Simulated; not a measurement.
{"film": "amorphous In–Ga–Zn oxide (In:Ga:Zn = 2:2:1)", "defect": "one added H", "method": "Plane-wave PAW DFT in VASP 6.6.1, with the potentials In_d, Ga_d_GW, Zn, O and H, at 450 eV, in a periodic amorphous cell of about 72 metal atoms, made self-consistent at the one k-point (¼, ¼, ¼). Each run begins with a rough one in PBEsol, which in a charged cell gives a BRMIX warning, as it starts from neutral atoms. Every run is a single point at a structure that r²SCAN relaxed in our DFT code, in a cell that a learned potential had quenched. A defect's structure is a minimum from a search about one site. It needn't be the lowest there, nor its charge the stable one. The cell has one defect for about 100 O, and a uniform background cancels any charge. Its O are matched to the perfect film's by the least movement, which also names any vacant site, and a distance from the defect is from the nearest of that site and its H. r²SCAN and LAK are meta-GGAs, and HSE06 is a screened hybrid. A shift is a core electron's binding energy, as XPS sees it, less its element's mean in the perfect cell. An initial-state shift has no hole, and is that of the depth of r²SCAN's 1s level, for the metals too. A shift with the hole comes from the cost in total energy of taking an electron from one atom's O 1s, In 3d, Ga 2p or Zn 2p shell and out of the cell, while the valence electrons relax, without spin, and the atoms and the other core electrons are held. That cost less the 1s level's depth is set against its mean over eight O, or two atoms of that metal, drawn at random from the perfect cell, and the difference is added to the initial-state shift. A defect's cell is aligned with the perfect one on the levels of the half of the atoms that lie furthest from the defect. The atoms described are any hydroxyl's O, the nearest metal to any H on metal and, where electrons are trapped, the nearby metal or pair of metals whose spheres gain most s electrons in r²SCAN. Beside an H, those must also match the metals that hold the electrons in our DFT code. If that leaves no O or no metal, the most changed one is added, which is that within 4 Å whose 1s level the defect moves most, up or down. In, Ga and Zn count as bonded to O within 2.65, 2.35 and 2.5 Å, and to H within 2.45, 2.2 and 2.25, and H to O within 1.3.", "film's_making": "The film is modelled by 8 cubic, periodic and stoichiometric cells of 168 atoms, with no surface and no hydrogen of their own. A learned potential cooled each from a melt, at 10 K/ps from 1,900 to 700 K, at no pressure. r²SCAN relaxed the cells to zero pressure, though a cube keeps a shear stress of about 1 GPa, and aged them: it put a vacancy (neutral, and +2) or a proton at each O, or a hydride beside each metal atom, relaxed, undid that and relaxed again, and kept any form that was over 0.04 eV lower with no O–O or metal–metal bond. A wider search can still find lower ones. A sputtered or ALD film isn't made so, and its structure may differ.", "known_errors": "An initial-state shift can have the wrong sign beside a defect: in our first 450 or so defects, r²SCAN's hole added 0.4 to 1.0 eV at a hydroxyl, and took 0.3 to 1.0 eV from a metal with trapped electrons, 0.2 ± 0.1 from a hydride's metal and 0.1 ± 0.2 from an O beside a vacancy. Beside a charged defect that was alone, with no free carriers, the shifts would be roughly 0.2 eV higher for each positive charge and lower for each negative one, which can be 100% of them, and that isn't added. The few drawn atoms leave the zero of the shifts with a hole unsure by about 0.04 eV, or 8% of a shift of 0.5 eV. In five defects' cells, a cutoff of 600 eV or four k-points moved r²SCAN's shifts by at most 0.01 eV, or 2% of their mean size. Between gases, such shifts were within about 5% of those of PySCF with all electrons, though each metal had only two or three gases. No larger cell was tried, and no second code has repeated a film.", "lab_check": "Against hydroxyls' measured O 1s shifts in eight crystalline hydroxides and oxyhydroxides, r²SCAN's were 14% (0.16 eV) off on average, mostly too small, which passes our bar of 25%. LAK's and HSE06's were 12% off. In amorphous InGaZnO₄, ZnGa₂O₄ and ZnAl₂O₄, seven separations of O 1s from a metal's line, less the same in that metal's own oxide, were 92% (0.23 eV) off in r²SCAN, which misses that bar, though the sources themselves scatter by 0.1 to 0.3 eV. The shifts of metal–metal bonds in GaSe and InSe had the right sign and were 33% too small, but are too few for a test. No shift at a vacancy or a hydride was checked.", "series": "XPS shifts: added H atoms in amorphous In–Ga–Zn oxide (In:Ga:Zn = 2:2:1)", "cell": {"name": "cell 5, site 90", "atoms_with_no_defect": "In28 Ga28 Zn14 O98", "side_Å": 12.82, "film's_density_g/cm³": 5.88}, "charge": "−1", "hydrogen_is": "a hydroxyl", "atoms_within_4_Å_of_the_defect_or_described_below,_by_their_numbers_in_this_cell,_xyz_in_Å": "H 168: 0.00 0.00 0.00; O 90: -0.01 0.15 0.99; O 81: -0.23 0.31 -1.58; Ga 29: -1.29 1.56 1.26; Zn 60: 1.56 1.05 -1.73; Zn 61: 0.10 -1.56 -2.04; O 96: 1.93 -1.55 -0.98; In 12: 1.81 1.31 1.75; O 123: -1.94 -1.88 -1.07; Ga 45: -1.12 1.93 -1.87; Ga 35: -2.59 -1.22 0.55; O 154: 2.64 1.63 -0.23; O 122: -2.96 0.61 0.75; O 147: -1.37 2.83 -0.15; O 97: -1.61 -1.98 1.89; In 22: 0.10 -1.40 2.85; O 76: 0.11 2.65 2.02; Ga 40: 2.92 -1.75 0.70; O 102: 0.61 2.77 -2.03; O 91: 1.63 -2.40 1.96; O 98: -1.83 1.06 2.99; O 145: 3.29 -0.20 1.65; O 108: -3.03 1.03 -1.99; O 120: 1.17 0.27 3.63; Zn 68: 0.71 -2.93 -4.04", "about_this_form": ["In r²SCAN this form's highest filled level lies over the conduction edge or within 0.3 eV of it, so in a larger cell the band may take its electrons.", "Its H is bonded as at charge +1, and metals nearby trap the two further electrons. Except in Ga-rich films with no In, such forms nearly always lie over their site's form at +1 in HSE06, even with the Fermi level at the conduction edge."], "atoms": [{"line": "O 1s of atom 90", "is": "a hydroxyl's O", "neighbours_(and_how_many_O_each_metal_has)": "Ga at 1.92 Å (5 O), In at 2.29 Å (6 O), In at 2.43 Å (5 O); H at 1.004 Å", "from_the_defect_Å": 1.0, "in_the_perfect_film": "Ga at 1.89 Å (5 O), Zn at 1.99 Å (4 O), In at 2.27 Å (6 O), In at 2.30 Å (5 O)", "moved_from_there_Å": 0.11, "initial-state_shift_in_r²SCAN_eV": 0.68, "of_which_the_change_from_the_perfect_film_eV": 0.62, "shift_with_the_hole_eV": {"r²SCAN": 1.29, "LAK": 1.42, "HSE06": 1.27}}, {"line": "Zn 2p of atom 61", "is": "a metal with a share of the trapped electrons", "neighbours": "O at 1.95, 2.12 and 2.29 Å; nearest metal Zn at 2.50 Å", "from_the_defect_Å": 2.57, "in_the_perfect_film": "O at 1.93, 1.96, 1.99 and 2.05 Å; nearest metal Zn at 2.86 Å", "moved_from_there_Å": 1.48, "s_electrons_gained_in_r²SCAN": 0.12, "initial-state_shift_in_r²SCAN_eV": 0.74, "of_which_the_change_from_the_perfect_film_eV": 0.7, "shift_with_the_hole_eV": {"r²SCAN": -0.17, "LAK": -0.25, "HSE06": -0.28}}, {"line": "Zn 2p of atom 68", "is": "a metal with a share of the trapped electrons", "neighbours": "O at 2.02, 2.09 and 2.22 Å; nearest metal Zn at 2.50 Å", "from_the_defect_Å": 5.04, "in_the_perfect_film": "O at 1.90, 1.92, 2.10 and 2.13 Å; nearest metal Ga at 2.81 Å", "moved_from_there_Å": 0.83, "s_electrons_gained_in_r²SCAN": 0.06, "initial-state_shift_in_r²SCAN_eV": 0.63, "of_which_the_change_from_the_perfect_film_eV": -0.08, "shift_with_the_hole_eV": {"r²SCAN": -0.21, "LAK": -0.28, "HSE06": -0.32}}], "other_atoms_within_4_Å": {"columns": "the atom (and its neighbours), its distance from the defect in Å, its initial-state shift in r²SCAN, and the change in that from the perfect film, in eV", "rows": ["O 81 (GaZn2) 1.62 -0.24 0.31", "Ga 29 (5 O) 2.38 0.28 0.12", "Zn 60 (4 O) 2.56 -0.03 -0.03", "O 96 (In2GaZn) 2.66 -0.09 -0.34", "In 12 (6 O) 2.84 -0.43 0.12", "O 123 (InGa2Zn) 2.91 0.45 -0.28", "Ga 45 (5 O) 2.91 0.20 0.18", "Ga 35 (4 O) 2.91 0.00 -0.04", "O 154 (In2Zn2) 3.11 -0.16 0.01", "O 122 (Ga3) 3.12 0.81 -0.08", "O 147 (Ga3) 3.15 0.55 0.00", "O 97 (In2Ga) 3.18 -0.30 -0.05", "In 22 (5 O) 3.18 0.13 0.16", "O 76 (In2Ga2) 3.33 -0.19 0.01", "Ga 40 (5 O) 3.48 -0.40 -0.04", "O 102 (Ga2Zn) 3.49 -0.39 0.00", "O 91 (InGaZn) 3.50 -0.59 0.01", "O 98 (InGa2) 3.66 0.41 0.17", "O 145 (In2Ga) 3.69 -0.86 -0.02", "O 108 (In2Ga2) 3.77 0.35 -0.06", "O 120 (In3Zn) 3.82 0.30 0.16"]}, "initial-state_shifts_in_r²SCAN_of_the_cell's_97_O_other_than_a_hydroxyl's": {"mean_change_from_the_perfect_film_of_the_14_within_4_Å_eV": -0.01, "greatest_eV": {"here": 0.81, "at_the_same_sites_in_the_perfect_film": 0.89}, "number_over_+0.8_eV": {"here": 1, "at_the_same_sites_in_the_perfect_film": 2}}, "rough_addition_to_the_shifts_beside_the_defect_if_it_were_alone,_with_no_background_or_free_carriers,_as_a_point_charge_in_the_film's_calculated_static_permittivity_eV": -0.21, "mean_seconds_for_one_hole_on_16_vCPUs,_with_the_last_two_starting_from_r²SCAN's_orbitals": {"the start in PBEsol": 256, "r²SCAN": 479, "LAK": 566, "HSE06": 2564}, "run_times": ["r²SCAN ground state, with core levels and field gradients, in VASP, 2 runs (168 to 169 atoms): 591 to 747 s each on 16 vCPUs (AMD EPYC, Intel Xeon).", "single points with a core hole in r²SCAN, then LAK, then HSE06, in VASP, 3 runs (169 atoms): 3,220 to 4,230 s each on 16 vCPUs (AMD EPYC, Intel Xeon).", "LAK ground state, with core levels and field gradients, in VASP (169 atoms): 1,048 s on 16 vCPUs (Intel Xeon).", "HSE06 ground state, with core levels and field gradients, in VASP (169 atoms): 3,337 s on 16 vCPUs (Intel Xeon)."]}